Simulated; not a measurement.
{"formula": "CaV2O6", "space_group": "C2/m", "property": "the band gap in LAK, TASK, mTASK or HLE17, semilocal stand-ins for a hybrid", "method": {"name": "a meta-GGA made for gaps, starting from the crystal as relaxed in r²SCAN", "program": "VASP 6.6.1", "settings": {"functional": "TASK"}, "run_in": "TASK", "in_general": "Each meta-GGA is self-consistent on the ground state's structure and magnetic order, without spin–orbit coupling. In our tests against measured gaps, mean errors for s–p semiconductors and wide-gap insulators were: TASK +0.1 and −0.5 eV, mTASK +0.4 and +0.5, LAK −0.2 and −2.4, HLE17 −0.3 and −1.7, and r²SCAN −0.6 and −2.5. All were low for oxides with empty d shells, and TASK averaged −0.7 in oxides and fluorides. VASP gives the levels, and our own scripts find the band edges. Any check in GPAW calls Libxc through a wrapper of our own for LAK and HLE17, and makes some of its PAW files afresh."}, "values": {"band_gap_in_TASK_in_eV": 3.56, "excess_of_the_least_direct_gap_over_the_band_gap_in_TASK_in_eV": 0.02}, "structure": {"cell": {"a": 10.114, "b": 3.636, "c": 7.131, "beta": 103.5}, "sites": [["Ca", "2a", 0, 0, 0], ["V", "4i", 0.2362, 0, 0.6712], ["O", "4i", 0.0902, 0, 0.7284], ["O", "4i", 0.246, 0, 0.3964], ["O", "4i", 0.3601, 0, 0.874]], "relaxed_in": "r²SCAN", "starting_structure": "a calculated one from the Materials Project"}, "notes_on_the_results": {"notes": ["Band gap in TASK, by VASP, on the structure that r²SCAN gave: 3.56 eV, indirect, from the zone-boundary point k = (1, 0, 0) to the zone-boundary point k = (0.5, 0.5, 0). The least direct gap is 3.58 eV, at the zone-boundary point k = (1, 0, 0). Here k is in the reciprocal axes of the conventional cell.", "Band gap in r²SCAN itself, by our DFT code in the ground state: 3.20 eV, indirect, from the zone-boundary point k = (1, 0, 0) to the zone-boundary point k = (0.5, 0.5, 0)."]}, "run_times": {"this_calculation": ["VASP, TASK ground state and band-edge search (9 atoms, 100 k-points): 2.0 min on 16 vCPUs (AMD EPYC)."]}}